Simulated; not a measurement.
{"material": "amorphous Co₃₇Fe₃₀B₂₈C₅", "nominal_atomic_percent": {"B": 28.0, "C": 5.0, "Co": 37.0, "Fe": 30.0}, "how_its_cells_were_made": "The learned potential PET-OMat-S 1.0 cooled 4 melts of about 100 atoms (starting temperature 2500 to 2700 K) at 69 to 73 K/ps, with its pressure corrected to DFT's, to 45% of their starting temperature, and then to 300 K in a few ps. VASP, in r²SCAN at one k-point, with collinear spin from a ferromagnetic start, then relaxed each glass's atoms and volume at 0 K. So fast a quench leaves more disorder than a real glass has, and the composition may really crystallise or unmix.", "cell": "Number 2 of 3. One cell's values scatter about the glass's.", "atoms_in_the_cell": {"B": 28, "C": 5, "Co": 38, "Fe": 30}, "structure": {"method": "A learned potential's quench, relaxed in r²SCAN by VASP.", "cubic_cell_side_angstrom": 9.808, "positions_angstrom": {"B": [[1.38, 9.34, 7.76], [9.44, 6.23, 8.02], [7.95, 9.55, 3.11], [7.28, 1.77, 7.57], [0.81, 4.58, 4.36], [6.01, 2.24, 8.8], [2.24, 6.81, 5.7], [6.11, 5.66, 6.28], [6.09, 4.11, 9.05], [2.62, 1.8, 9.34], [2.77, 9.15, 1.93], [7.61, 8.49, 5.34], [4.56, 1.87, 2.04], [5.86, 9.15, 0.78], [7.51, 3.3, 3.94], [2.28, 7.75, 0.94], [2.36, 1.27, 5.65], [0.48, 6.41, 2.29], [0.62, 8.7, 3.95], [5.2, 1.85, 5.26], [8.49, 6.27, 9.47], [9.67, 9.02, 6.96], [1.34, 5.59, 8.32], [4.96, 8.14, 3.99], [7.21, 6.31, 3.13], [7.77, 1.5, 3.63], [0.3, 0.29, 0.79], [8.53, 1.24, 0.75]], "C": [[1.91, 3.41, 1.42], [9.8, 2.51, 8.42], [6.44, 6.21, 1.73], [4.83, 6.93, 9.2], [4.56, 9.33, 7.11]], "Co": [[0.67, 2.29, 0.37], [5.47, 1.08, 7.12], [7.66, 4.7, 5.42], [5.82, 2.28, 3.42], [0.6, 1.22, 6.68], [0.28, 4.6, 1.42], [0.86, 6.64, 4.27], [6.95, 0.38, 9.19], [8.65, 7.79, 3.7], [5.15, 4.19, 4.92], [8.5, 6.69, 1.59], [8.79, 7.15, 6.14], [8.81, 3.15, 6.98], [6.42, 4.5, 2.81], [3.51, 2.2, 4.06], [6.53, 7.01, 4.81], [2.97, 6.77, 9.18], [1.66, 3.19, 5.55], [7.49, 5.43, 7.88], [4.24, 7.85, 1.27], [8.28, 2.9, 2.04], [5.9, 2.95, 0.96], [4.93, 5.59, 7.9], [2.95, 7.86, 3.66], [2.52, 5.98, 1.98], [6.77, 0.78, 1.85], [8.52, 8.02, 8.45], [4.45, 0.01, 2.77], [2.86, 5.01, 4.38], [6.56, 7.25, 0.07], [7.17, 2.04, 5.51], [0.66, 6.7, 0.14], [2.79, 5.21, 7.03], [7.81, 9.79, 6.84], [4.77, 6.23, 3.04], [9.62, 4.46, 8.94], [4.8, 8.75, 8.85], [1.11, 7.35, 7.41]], "Fe": [[6.45, 8.14, 2.5], [4.33, 6.55, 5.44], [9.36, 2.72, 4.68], [3.83, 3.85, 2.31], [8.89, 4.99, 3.41], [0.29, 5.12, 6.28], [1.95, 0.44, 3.71], [3.78, 2.86, 6.39], [7.97, 2.76, 9.28], [4.56, 1.03, 0.14], [4.87, 5.32, 0.64], [2.59, 1.46, 1.62], [7.49, 4.79, 0.62], [3.04, 0.76, 7.6], [6.32, 9.78, 4.48], [1.71, 3.15, 7.9], [2.03, 9.54, 9.68], [6.35, 7.76, 7.21], [9.39, 0.52, 8.71], [8.37, 8.93, 0.96], [4.17, 3.17, 8.71], [1.31, 3.06, 3.12], [2.4, 4.5, 9.78], [1.6, 8.94, 5.68], [3.99, 9.75, 5.3], [0.77, 8.47, 2.01], [9.6, 0.95, 2.63], [3.39, 7.87, 7.1], [9.06, 0.2, 4.89], [6.16, 3.57, 7.05]]}}, "density": {"method": "The volume that VASP's r²SCAN gave after the learned potential's quench.", "known_error": "Against 31 measured amorphous metals it was 3% high on average, and its root-mean-square error in a change was 9%.", "g_per_cm3": 7.53}}